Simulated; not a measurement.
{"formula": "HoFeGe2", "space_group": "P2_1/m", "property": "electric field gradients and quadrupole couplings", "method": {"name": "r²SCAN", "program": "our DFT code", "known_error": "In our tests on 74 crystals, none a known magnet or with a U, 83 quadrupole couplings lay typically 10% from the measured ones, but small ones can be far off, and in four salts with nearly degenerate d orbitals Fe's Mössbauer splittings were mostly 1.6 to 3 times too large."}, "notes": ["The gradients are for atoms at rest. Vzz is the tensor's principal value of largest size. A coupling is the size of eQVzz/h, for the isotope's tabulated quadrupole moment Q (Stone, IAEA, INDC(NDS)-0833, 2021). A site's number counts its element's sites in the structure's order.", "The gradients are those of the magnetic state, whose order, uneven filling of the orbitals or slight distortion can give a site a gradient or an asymmetry that the structure's symmetry forbids. Where it makes a site's atoms differ, the largest is given. An NQR line leaves out the hyperfine field of that order, which would split it.", "In our tests on five metals of lanthanides with 4f in the core, each relaxed in both codes, our DFT code's and VASP's gradients at atoms other than the lanthanide and Pt differed by up to a quarter, and small ones and their asymmetries by more.", "Any hyperfine field from the 4f moments of Ho is left out.", "The remaining notes are on the crystal's structure and ground state.", "Ho is calculated as trivalent, with its 4f electrons held in the core, so their moment and levels are left out. Its PAW file is pslibrary's, regenerated with an added f projector that was set by agreement with VASP.", "r²SCAN puts the magnetic metals Cr, Fe and Co too low in energy beside many of their compounds, so one that has been made can seem unstable, most of all where that element is among its competing phases.", "r²SCAN can give a metal moments that are too large, or that the real one lacks, and can choose the wrong order."], "caution": "Some of these results are doubtful; see the notes after them.", "values": {"sites": {"Ho": {"Vzz_1e21_V_per_m2": null}, "Fe": {"Vzz_1e21_V_per_m2": 3.1, "asymmetry": 0.47}, "Ge1": {"Vzz_1e21_V_per_m2": -11.9, "asymmetry": 0.34, "Vzz_axis": "at 30° to its shortest bond (to Fe)", "isotope": "73Ge", "quadrupole_coupling_size_MHz": 56.3, "highest_NQR_line_MHz": 9.29}, "Ge2": {"Vzz_1e21_V_per_m2": 2.1, "asymmetry": 0.98, "isotope": "73Ge", "quadrupole_coupling_size_MHz": 9.97, "highest_NQR_line_MHz": 1.52}}}, "structure": {"cell": {"a": 4.304, "b": 4.171, "c": 8.246, "beta": 103.33}, "sites": [["Ho", "2e", 0.1435, 0.25, 0.2162], ["Fe", "2e", 0.3711, 0.25, 0.6231], ["Ge", "2e", 0.414, 0.25, 0.9054], ["Ge", "2e", 0.8018, 0.25, 0.4999]], "relaxed_in": "r²SCAN", "starting_structure": "a calculated one from the Materials Project"}, "ground_state": {"method": "r²SCAN", "program": "our DFT code", "energy_above_hull_meV_per_atom": 89, "magnetic_order_without_4f_moments": "antiferromagnetic"}, "notes_on_the_results": {"notes": ["In 10²¹ V/m², Vzz comes out as +4.18 (asymmetry 0.01) at Ho. That isn't given as a value, since the 4f electrons are frozen as a round shell, which leaves out their own gradient.", "By Löwdin's projections, Ge1's p orbital along the axis of Vzz holds 1.11 electrons, and the two across it 0.94 each on average; Ge2's p orbital along the axis of Vzz holds 0.96 electrons, and the two across it 1.04 each on average. These counts move charge from anions to cations, so they compare only between sites with like neighbours, and to about 0.03 electron. In our tests an imbalance of under 0.2 electron followed the gradient poorly.", "At Fe, a coarser mesh of k-points may change the gradient by up to a quarter, or by 0.04 × 10²¹ V/m² where it is small.", "Where the asymmetry is near 1, Vzz's sign and axis say little.", "The remaining notes are on the crystal's structure and ground state.", "The crystal's relaxation began in space group Cmcm with 8 atoms in the primitive cell, and didn't keep that symmetry.", "Against the structure on which the magnetic orders were first compared, the lowest one's relaxation strains the crystal by up to 3.4% and shifts atoms by up to 0.26 Å."]}, "run_times": {"this_property": ["Our DFT code, r²SCAN single point with electric field gradients, 2 runs (16 atoms, spin-polarised): 47 s (300 k-points) and 86 s (640 k-points) on 16 vCPUs (AMD EPYC).", "Our DFT code, r²SCAN single point (16 atoms, 300 k-points, spin-polarised): 54 s on 16 vCPUs (AMD EPYC).", "Together these used 50 vCPU-minutes."]}}